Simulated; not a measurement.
{"formula": "Rb3TlOs2O8", "space_group": "P-3m1", "property": "magnetic ground state among collinear orders", "method": {"name": "r²SCAN", "program": "dft", "known_error": "On insulators without a U in our tests, it told rightly whether a magnet has a net moment or is an antiferromagnet in 124 of 135, missed measured ordered moments by 0.4 μB on average, and gave an order to 9 of 22 that really have none. Its competing phases and elements may have used any of our builds. Put on one zero, their energies agreed within 0.13 meV per atom in nine of ten, but about one magnetic run in fifty ended in another state."}, "notes": ["The moments are spins alone, and a site's is that within a sphere whose radius is about 0.4 of its atom's shortest bond. That holds only a third to three quarters of a 4d or 5d ion's spin.", "A label such as O1 counts that element's sites, in the structure's order.", "The values with spin–orbit coupling rest on a further run, with no atom moved and the spins started along c. All the others leave it out.", "With spin–orbit coupling a gap in r²SCAN is usually too narrow, so it needn't be nearer the real one than the gap without.", "The magnetic orders were compared without spin–orbit coupling, which is strong on Os, and can change which is lowest."], "caution": "Some of these results are doubtful; see the notes after them.", "values": {"magnetic_order": "antiferromagnetic", "kind_of_order_is_decided_in_this_method": true, "net_moment_μB_per_formula_unit": 0.0, "site_moments_μB": {"Os": [0.65, -0.65], "O1": [0.14, -0.14], "O2": [0.17, -0.17]}, "with_spin_orbit": {"sizes_of_spin_moments_μB": {"Os": 0.64, "O": 0.16}}, "without_it_on_the_same_k_points": {"sizes_of_spin_moments_μB": {"Os": 0.65, "O": 0.17}}, "list_of_orders": [{"order": "the ground state's order (spins opposed in 2/3 of the Os–Os pairs at 4.83 Å and 1/3 at 6.24 Å)", "energy_meV_per_magnetic_atom": -4.3}, {"order": "spins opposed in 1/3 of the Os–Os pairs at 4.83 Å and 1/3 at 6.24 Å", "energy_meV_per_magnetic_atom": -4.1}, {"order": "spins opposed in 1/3 of the Os–Os pairs at 4.83 Å and 2/3 at 6.24 Å", "energy_meV_per_magnetic_atom": -3.9}, {"order": "spins opposed in 2/3 of the Os–Os pairs at 4.83 Å and 2/3 at 6.24 Å", "energy_meV_per_magnetic_atom": -3.9}, {"order": "spins opposed in all of the Os–Os pairs at 4.83 Å and all at 6.24 Å", "energy_meV_per_magnetic_atom": -2.7}, {"order": "parallel spins", "energy_meV_per_magnetic_atom": 0}]}, "structure": {"cell": {"a": 6.288, "c": 8.256}, "sites": [["Rb", "1a", 0, 0, 0], ["Rb", "2d", "1/3", "2/3", 0.3472], ["Tl", "1b", 0, 0, 0.5], ["Os", "2d", "1/3", "2/3", 0.8071], ["O", "2d", "1/3", "2/3", 0.0208], ["O", "6i", 0.1819, 0.8181, 0.7188]], "relaxed_in": "r²SCAN", "starting_structure": "a calculated one from the Alexandria database"}, "ground_state": {"method": "r²SCAN", "program": "dft", "energy_above_hull_meV_per_atom": 79}, "notes_on_the_results": {"notes": ["By their coarse meshes of k-points, the list's energies can be several meV off.", "Spins are opposed in 2/3 of the Os–Os pairs at 4.83 Å and in 1/3 at 6.24 Å. The spins form (101) layers 1.3 to 3.3 Å apart, two up and two down.", "This is the lowest state found from nine collinear starts. The list's distances and energies, per Os, are from rougher runs with fewer k-points, on the structure relaxed from parallel spins. With the full k-points, and relaxed only where that promised a gain, this state lies 4.2 meV per Os below parallel spins. Relaxing this order promised next to no gain, so its structure is the one to which the parallel start relaxed. The list leaves out further states, from −2.6 up.", "Without a U, the gap in r²SCAN of a compound with moments on an open d shell can be several times too narrow."]}}